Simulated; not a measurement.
{"formula": "ZrBi2", "space_group": "Pnnm", "property": "electric field gradients and quadrupole couplings", "method": {"name": "r²SCAN+rVV10", "program": "dft", "known_error": "In our tests on 74 crystals, 83 quadrupole couplings of various elements lay typically 10% from the measured ones, and within 25% four times in five, though small ones can be far off."}, "notes": ["The gradients are for atoms at rest. Vzz is the tensor's principal value of largest size. A coupling is the size of eQVzz/h, for the isotope's tabulated quadrupole moment Q (Stone, IAEA, INDC(NDS)-0833, 2021, and for Bi arXiv:2503.19488). A site's number counts its element's sites in the structure's order. The gradients are calculated with harder PAW data than usual, which can change the gradients at elements other than Bi by about a tenth.", "Spin–orbit coupling is left out, which can move the gradients at and beside Bi. In our tests it moved some heavy elements' by next to nothing, and Bi's in Bi₂Se₃ by over half."], "caution": "Some of these results are doubtful; see the notes after them.", "structure": {"cell": {"a": 10.303, "b": 15.545, "c": 4.024}, "sites": [["Zr", "4g", 0.0214, 0.2488, 0], ["Zr", "4g", 0.1639, 0.506, 0], ["Bi", "4g", 0.122, 0.0571, 0], ["Bi", "4g", 0.2671, 0.6995, 0], ["Bi", "4g", 0.344, 0.348, 0], ["Bi", "4g", 0.4875, 0.8944, 0]], "relaxed_in": "r²SCAN+rVV10", "starting_structure": "a calculated one from the Materials Project"}, "values": {"sites": {"Zr1": {"Vzz_1e21_V_per_m2": -1.84, "asymmetry": 0.54, "isotope": "91Zr", "quadrupole_coupling_size_MHz": 7.84, "highest_NQR_line_MHz": 2.24}, "Zr2": {"Vzz_1e21_V_per_m2": -5.24, "asymmetry": 0.91, "isotope": "91Zr", "quadrupole_coupling_size_MHz": 22.3, "highest_NQR_line_MHz": 5.98}, "Bi1": {"Vzz_1e21_V_per_m2": -49.2, "asymmetry": 0.92, "Vzz_axis": "at 75° to its shortest bond (to Bi)", "isotope": "209Bi", "quadrupole_coupling_size_MHz": 502, "highest_NQR_line_MHz": 77.6}, "Bi2": {"Vzz_1e21_V_per_m2": -64.2, "asymmetry": 0.56, "Vzz_axis": "at 41° to its shortest bond (to Zr)", "isotope": "209Bi", "quadrupole_coupling_size_MHz": 655, "highest_NQR_line_MHz": 106}, "Bi3": {"Vzz_1e21_V_per_m2": 76.9, "asymmetry": 0.74, "Vzz_axis": "at 78° to its shortest bond (to Zr)", "isotope": "209Bi", "quadrupole_coupling_size_MHz": 785, "highest_NQR_line_MHz": 125}, "Bi4": {"Vzz_1e21_V_per_m2": -6.36, "asymmetry": 0.87, "Vzz_axis": "along c", "isotope": "209Bi", "quadrupole_coupling_size_MHz": 64.9, "highest_NQR_line_MHz": 10.1}}}, "ground_state": {"method": "r²SCAN+rVV10", "program": "dft", "energy_above_hull_meV_per_atom": 0, "magnetic_order": "none"}, "notes_on_the_results": {"notes": ["By Löwdin's projections, Bi1's p orbital along the axis of Vzz holds 1.26 electrons, and the two across it 1.03 each on average; Bi2's p orbital along the axis of Vzz holds 1.28 electrons, and the two across it 1.01 each on average; Bi3's p orbital along the axis of Vzz holds 0.94 electrons, and the two across it 1.21 each on average. These counts move charge from anions to cations, so they compare only between sites with like neighbours, and to about 0.03 electron. In our tests such counts followed large changes of a gradient, but not always those of about 10%.", "At Zr1 and Zr2, a coarser mesh of k-points may change the gradient by up to a quarter, or by 0.04 × 10²¹ V/m² where it is small.", "Where the asymmetry is near 1, Vzz's sign and axis say little.", "The remaining notes are on the crystal's structure and ground state.", "Learned potentials relaxed some other structures of this formula and put them higher, and DFT didn't calculate them, so one may still be lower.", "Spin–orbit coupling takes the ground state's density of states at the Fermi level from 0.21 to 0.25 per eV per atom."]}, "run_times": {"this_property": ["r²SCAN+rVV10 single point with electric field gradients, 2 runs (24 atoms, 800 eV cutoff): 1.7 min (168 k-points) and 2.8 min (288 k-points) on 16 vCPUs (AMD EPYC).", "r²SCAN+rVV10 single point (24 atoms, 168 k-points): 52 s on 16 vCPUs (AMD EPYC).", "Together these used 85 vCPU-minutes."]}}